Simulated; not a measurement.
{"formula": "La3Y2Mg", "space_group": "P4/mmm", "property": "orbital make-up of the electronic states", "method": {"name": "r²SCAN, with Löwdin's projections of the states", "program": "our DFT code", "known_error": "In our tests on 61 crystals, our DFT code and VASP agreed within 0.05 eV on a centre and 1 point on a share nine times in ten, but another choice of orbitals often changes a share by 10 to 60% of itself, and typically moves a centre by 0.1 eV, or by 0.3 for an early metal's d and 0.7 for a metal's p."}, "notes": ["Our DFT code projects the states on free atoms' orbitals, made orthogonal by Löwdin's method, and our own script averages over energy, so counts and shares are approximate.", "A shell's centre is the mean energy of the middle 80% of its filled states, over all its element's atoms, and its marks are the means around their 10% and 90% points. Its count includes its share of the bonds, so a formally empty shell has one too.", "Energies are from the Fermi level, and states are counted down to −12 eV, or −17 for La 5d and Y 4d. A shell may have gaps between its marks, so its centre is a mean and needn't be a level. Weight in a distant band can pull a mark far out, and the centre too.", "Densities of states are of both spins, and are converged to about 5%, except beside narrow peaks and in dips. Those at the Fermi level are averaged over about 0.1 eV, so beside a steep edge they take in its tail.", "The rest of the states lies in shells that aren't named, such as most elements' outer s, or in no orbital, as between the atoms. Most metals' empty p shells aren't projected on, so their neighbours' counts and shares take in part of that weight.", "The d shells of La and Y are wide enough to take in part of the neighbours' states, so their weight in the filled states and at the Fermi level can be too high.", "The f shell of La is empty in the free atom, so its count is mixed in from other states, and its weight in the filled states and at the Fermi level depends much on the projection.", "The remaining notes are on the crystal's structure and ground state.", "r²SCAN can give a metal moments that are too large, or that the real one lacks, and can choose the wrong order."], "caution": "The crystal's structure or ground state is in some doubt; see the notes after the results.", "values": {"filled_shells": {"La 5d": {"electrons_per_atom": 2.5, "centre_eV": -1.03, "lower_mark_eV": -2.3, "upper_mark_eV": -0.3}, "La 4f": {"electrons_per_atom": 0.1, "centre_eV": -0.62, "lower_mark_eV": -1.4, "upper_mark_eV": -0.1}, "Y 4d": {"electrons_per_atom": 1.8, "centre_eV": -0.84, "lower_mark_eV": -1.7, "upper_mark_eV": -0.2}}, "states_at_the_fermi_level_per_eV_per_atom": 0.83, "mean_states_per_eV_per_atom_in_ranges_from_the_fermi_level": {"−1.5 to 0 eV": 1.22, "−0.3 to 0 eV": 0.86, "0 to 0.3 eV": 1.13, "0 to 1.5 eV": 1.53}, "shares_at_the_fermi_level_percent": {"La 5d": 55, "Y 4d": 26, "La 4f": 5, "the rest": 13}, "states_at_the_fermi_level_per_eV_per_atom_of_its_element": {"La 5d": 0.91, "La 4f": 0.09, "Y 4d": 0.65}}, "structure": {"cell": {"a": 3.849, "c": 14.043}, "sites": [["La", "1a", 0, 0, 0], ["La", "2g", 0, 0, 0.3525], ["Y", "2h", 0.5, 0.5, 0.1738], ["Mg", "1d", 0.5, 0.5, 0.5]], "relaxed_in": "r²SCAN", "starting_structure": "a calculated one from the Alexandria database"}, "ground_state": {"method": "r²SCAN", "program": "our DFT code", "energy_above_hull_meV_per_atom": 38, "magnetic_order": "ferromagnetic"}, "notes_on_the_results": {"notes": ["Within 1.5 eV of the Fermi level the density of states, per eV and atom and averaged over about 0.1 eV, is highest (2.74) at the upper end of that range. Within 1.5 eV of the Fermi level it is lowest (0.72) at the lower end of that range.", "The remaining notes are on the crystal's structure and ground state.", "In its magnetic order, a distortion shifts atoms by up to 0.04 Å, which is averaged out in the structure that is given."]}, "run_times": {"this_property": ["Our DFT code, r²SCAN single point with density of states (6 atoms, 243 k-points, 1,445-point k-mesh for the density of states, spin-polarised): 55 s on 16 vCPUs (AMD EPYC)."]}}